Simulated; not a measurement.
{"formula": "Co2NiIrAl4", "space_group": "R-3m", "property": "Mössbauer parameters", "of": {"nucleus": "193Ir"}, "method": {"name": "r²SCAN", "program": "dft", "known_error": "These runs use the DFT code's usual PAW data, as the ground state did."}, "notes": ["The hyperfine field rests on the calculated magnetic order, leaves out its orbital and dipolar parts, which can be as large, and isn't given as a value. It has hardly been tested at this nucleus, and may be several times off.", "Spin–orbit coupling is left out, which can move the gradients at and beside Ir. In our tests it moved some heavy elements' by next to nothing, and Bi's in Bi₂Se₃ by over half.", "The gradients are those of the magnetic state, whose order, uneven filling of the orbitals or slight distortion can give a site a gradient or an asymmetry that the structure's symmetry forbids.", "The remaining notes are on the crystal's structure and ground state.", "r²SCAN puts the magnetic metals Cr, Fe and Co too low in energy beside many of their compounds, so one that has been made can seem unstable, most of all where that element is among its competing phases.", "r²SCAN can give a metal moments that are too large, or that the real one lacks, and can choose the wrong order."], "caution": "The crystal's structure or ground state is in some doubt; see the notes after the results.", "structure": {"cell": {"a": 4.107, "c": 20.118}, "sites": [["Co", "6c", 0, 0, 0.2512], ["Ni", "3a", 0, 0, 0], ["Ir", "3b", 0, 0, 0.5], ["Al", "6c", 0, 0, 0.1233], ["Al", "6c", 0, 0, 0.3735]], "relaxed_in": "r²SCAN", "starting_structure": "a calculated one from the Alexandria database"}, "values": {"sites": {"Ir": {"isomer_shift_mm_per_s": 0.47, "quadrupole_splitting_mm_per_s": 0.27, "Vzz_1e21_V_per_m2": 1.73, "asymmetry": 0.25, "Vzz_axis": "at 57° to its shortest bond (to Al)", "contact_hyperfine_field_T": null}}}, "ground_state": {"method": "r²SCAN", "program": "dft", "energy_above_hull_meV_per_atom": 6, "magnetic_order": "antiferromagnetic"}, "notes_on_the_results": {"notes": ["The parameters are for atoms at rest. Velocities are for the γ ray of 73 keV. The splitting has the sign of eQVzz, for the ground level's tabulated quadrupole moment Q of +751 mb (Stone, IAEA, INDC(NDS)-0833, 2021).", "At Ir, a coarser mesh of k-points changes the quadrupole splitting by 0.04 mm/s.", "At Ir the calculation gives a contact hyperfine field of size 0.8 T.", "By Löwdin's projections in the DFT code, Ir's d orbitals hold 8.27 electrons, and dxy + dx²−y² − (dxz + dyz)/2 − dz² is +0.01, with z along the axis of Vzz. These counts move charge from anions to cations, so they compare only between sites with like neighbours, and to about 0.03 electron. A positive imbalance makes Vzz more positive, but uneven p orbitals, which aren't counted, often outweigh it.", "The isomer shift is against Ir metal, from the density at the nucleus by a straight line that is fitted to the measured shifts of 7 sites. So few sites make the known error itself unsure, and five of them are complex ions, which we calculated in salts of our own choice.", "The remaining notes are on the crystal's structure and ground state.", "In its magnetic order, a distortion strains the crystal by up to 0.4%, which is averaged out in the structure that is given."]}, "run_times": {"this_property": ["r²SCAN single point with electric field gradients (16 atoms, 960 k-points, spin-polarised): 2.8 min on 16 vCPUs (Intel Xeon).", "r²SCAN single point with electric field gradients on a coarser k-mesh as a check (16 atoms, 432 k-points, spin-polarised): 26 s on 16 vCPUs (Intel Xeon).", "r²SCAN single point (16 atoms, 432 k-points, spin-polarised): 56 s on 16 vCPUs (AMD EPYC).", "Together these used 66 vCPU-minutes."]}}